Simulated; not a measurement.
{"formula": "Li2Sc2PdPtAl2", "space_group": "P-4m2", "property": "relaxed structure and formation energy", "method": {"name": "r²SCAN", "program": "dft", "known_error": "On alloys and other crystals with few anions or none in our tests, it missed measured formation enthalpies by 0.05 eV per atom and volumes by 1.5% on average. Its competing phases and elements may have used any of our builds. Put on one zero, their energies agreed within 0.13 meV per atom in nine of ten, but about one magnetic run in fifty ended in another state."}, "notes": ["A learned potential took the relaxation's first steps, and DFT finished it. No distortion of lower symmetry was looked for, except any that an order of spins or orbitals brings, so the crystal may be unstable against one.", "The values with spin–orbit coupling rest on a further run, with no atom moved. All the others leave it out.", "The hull is built from a list of measured and predicted phases of these elements, in the same method. Most of those were relaxed by a learned potential and then loosely by DFT, which in a few left the potential's cell as it was.", "In our tests the cohesive energies of 22 transition metals missed by 0.4 eV per atom on average, and a compound carries its elements' errors in proportion.", "The states at the Fermi level are averaged over about 0.1 eV.", "A label such as Li1 counts that element's sites, in the structure's order.", "Our list of phases has no other structure of this formula, so none was compared."], "structure": {"cell": {"a": 4.476, "c": 6.335}, "sites": [["Li", "1a", 0, 0, 0], ["Li", "1c", 0.5, 0.5, 0.5], ["Sc", "2g", 0, 0.5, 0.251], ["Pd", "1b", 0.5, 0.5, 0], ["Pt", "1d", 0, 0, 0.5], ["Al", "2g", 0, 0.5, 0.7456]], "relaxed_in": "r²SCAN", "before_relaxation": {"source": "a calculated one from the Open Quantum Materials Database", "space_group": "P-4m2", "cell": {"a": 4.491, "c": 6.351}, "sites": [["Li", "1a", 0, 0, 0], ["Li", "1c", 0.5, 0.5, 0.5], ["Sc", "2g", 0, 0.5, 0.2507], ["Pd", "1b", 0.5, 0.5, 0], ["Pt", "1d", 0, 0, 0.5], ["Al", "2g", 0, 0.5, 0.7493]]}}, "values": {"formation_energy_eV_per_atom": -0.806, "energy_above_hull_meV_per_atom": 0, "cohesive_energy_eV_per_atom": 4.33, "band_gap_eV": 0.0, "states_at_fermi_level_per_eV_per_atom": 0.73, "unenhanced_sommerfeld_coefficient_mJ_per_K2_per_mol_of_atoms": 1.72, "density_g_per_cm3": 6.01, "volume_Å3_per_atom": 15.87, "magnetic_order": "none", "formation_energy_with_spin_orbit_eV_per_atom": -0.805, "band_gap_with_spin_orbit_eV": 0.0, "states_at_fermi_level_with_spin_orbit_per_eV_per_atom": 0.71, "dimensions_of_bonding": 3, "is_polar": false, "nearest_neighbours_Å": {"Li–Al": 2.73, "Pt–Al": 2.73, "Li–Sc": 2.74, "Sc–Pd": 2.75}, "neighbours": {"Li1": "4 Sc at 2.75 Å, 4 Al at 2.76 Å, 4 Pd at 3.17 Å and 2 Pt at 3.17 Å", "Li2": "4 Al at 2.73 Å, 4 Sc at 2.74 Å, 4 Pt at 3.17 Å and 2 Pd at 3.17 Å", "Sc": "4 Li (2 at 2.74 and 2 at 2.75 Å), 2 Pt at 2.74 Å, 2 Pd at 2.75 Å and 6 Al (1 at 3.13, 4 at 3.17 and 1 at 3.20 Å)", "Pd": "4 Sc at 2.75 Å, 4 Al at 2.76 Å and 6 Li at 3.17 Å", "Pt": "4 Al at 2.73 Å, 4 Sc at 2.74 Å and 6 Li at 3.17 Å", "Al": "4 Li (2 at 2.73 and 2 at 2.76 Å), 2 Pt at 2.73 Å, 2 Pd at 2.76 Å and 6 Sc (1 at 3.13, 4 at 3.17 and 1 at 3.20 Å)"}, "lowest_mixture_of_other_formulas": [{"formula": "LiScPdAl", "space_group": "F-43m", "share_of_atoms": 0.5, "formation_energy_eV_per_atom": -0.674, "structure_is_from": "Alexandria"}, {"formula": "LiScPtAl", "space_group": "F-43m", "share_of_atoms": 0.5, "formation_energy_eV_per_atom": -0.937, "structure_is_from": "OQMD"}], "energy_above_that_mixture_meV_per_atom": 0}, "notes_on_the_results": {"notes": ["The formation energy is relative to bcc Li, hcp Sc (ferromagnetic in r²SCAN, unlike the real metal; the moments lower that metal by about 40 meV per Sc atom), fcc Pd (ferromagnetic in r²SCAN, unlike the real metal; the moments lower that metal by about 10 meV per Pd atom), fcc Pt and fcc Al.", "No lower state came from starting with parallel or opposed spins."]}, "run_times": {"relaxation_and_ground_state": ["The learned potential PET-MAD, first guess at the structure, which DFT may not use (8 atoms): 15 s on 4 vCPUs (AMD EPYC).", "r²SCAN single point, 9 runs: from 10 s (8 atoms, 256 k-points, light settings) to 30 s (16 atoms, 128 k-points, spin-polarised, light settings) on 4 vCPUs (Intel Xeon), summing to 2.7 min.", "r²SCAN single point, 2 runs (16 atoms, 128 k-points, spin-polarised, light settings): 21 to 22 s each on 16 vCPUs (Intel Xeon).", "r²SCAN relaxation (8 atoms, 294 k-points, 5 steps): 26 s on 4 vCPUs (Intel Xeon).", "r²SCAN single point with band energies (8 atoms, 384 k-points, bands at 186 k-points): 18 s on 4 vCPUs (Intel Xeon).", "r²SCAN single point with density of states (8 atoms, 245 k-points, 1,960-point k-mesh for the density of states): 23 s on 4 vCPUs (Intel Xeon).", "r²SCAN+SOC single point with density of states (8 atoms, 245 k-points, 1,960-point k-mesh for the density of states): 21 s on 16 vCPUs (Intel Xeon).", "Together these used 33 vCPU-minutes."]}}